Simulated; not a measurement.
{"formula": "LiBiCu2O4", "space_group": "P4/nmm", "property": "electric field gradients and quadrupole couplings", "method": {"name": "r²SCAN+U (U = 3 eV on Cu)", "program": "dft", "known_error": "In our tests on 74 crystals, none a known magnet or with a U, 83 quadrupole couplings lay typically 10% from the measured ones, but small ones can be far off, and in four salts with nearly degenerate d orbitals Fe's Mössbauer splittings were mostly 1.6 to 3 times too large."}, "notes": ["The gradients are for atoms at rest. Vzz is the tensor's principal value of largest size. A coupling is the size of eQVzz/h, for the isotope's tabulated quadrupole moment Q (Stone, IAEA, INDC(NDS)-0833, 2021, and for Bi arXiv:2503.19488). The gradients are calculated with harder PAW data than usual, which can change the gradients at elements other than Bi by about a tenth.", "Spin–orbit coupling is left out, which can move the gradients at and beside Bi. In our tests it moved some heavy elements' by next to nothing, and Bi's in Bi₂Se₃ by over half.", "The remaining notes are on the crystal's structure and ground state.", "In our tests on ten oxides and oxychlorides of divalent Cu, the gap in r²SCAN with a U missed measured ones by 0.4 eV on average, and was from 1.0 too narrow to 0.4 too wide.", "r²SCAN+U can choose the wrong magnetic order, or give one to a crystal that really has none.", "Where Cu is beyond divalent, the gap and the moments can be false: r²SCAN with a U gave both to LaCuO₃, whose films are paramagnetic metals (Wang et al., arXiv:2504.07369, 2025)."], "caution": "The crystal's structure or ground state is in some doubt; see the notes after the results.", "values": {"sites": {"Li": {"Vzz_1e21_V_per_m2": -0.112, "asymmetry": 0.28, "isotope": "7Li", "quadrupole_coupling_size_MHz": 0.109, "highest_NQR_line_MHz": 0.055}, "Bi": {"Vzz_1e21_V_per_m2": -50.3, "asymmetry": 0.1, "Vzz_axis": "along c", "isotope": "209Bi", "quadrupole_coupling_size_MHz": 513, "highest_NQR_line_MHz": 85.4}, "Cu": {"Vzz_1e21_V_per_m2": -4.91, "asymmetry": 0.33, "isotope": "63Cu", "quadrupole_coupling_size_MHz": 26.1, "highest_NQR_line_MHz": 13.3}, "O": {"Vzz_1e21_V_per_m2": -5.88, "asymmetry": 0.27, "isotope": "17O", "quadrupole_coupling_size_MHz": 3.64, "highest_NQR_line_MHz": 1.08}}}, "structure": {"origin_choice": 2, "cell": {"a": 6.767, "c": 4.391}, "sites": [["Li", "2a", 0.75, 0.25, 0], ["Bi", "2c", 0.25, 0.25, 0.0313], ["Cu", "4e", 0, 0, 0.5], ["O", "8i", 0.25, 0.5248, 0.2823]], "relaxed_in": "r²SCAN+U (U = 3 eV on Cu)", "starting_structure": "a calculated one from the Materials Project"}, "ground_state": {"method": "r²SCAN+U", "program": "dft", "energy_above_hull_meV_per_atom": 14, "magnetic_order": "antiferromagnetic"}, "notes_on_the_results": {"notes": ["By Löwdin's projections, Bi's p orbital along the axis of Vzz holds 0.84 electrons, and the two across it 0.58 each on average. These counts move charge from anions to cations, so they compare only between sites with like neighbours, and to about 0.03 electron. In our tests such counts followed large changes of a gradient, but not always those of about 10%.", "The gradients are those of the magnetic state, whose order, uneven filling of the orbitals or slight distortion can give a site a gradient or an asymmetry that the structure's symmetry forbids. Where it makes a site's atoms differ, the largest is given. Vzz runs from −5.88 to −4.89 at O. An NQR line leaves out the hyperfine field of that order, which would split it.", "The remaining notes are on the crystal's structure and ground state.", "In its magnetic order, a distortion strains the crystal by up to 2.1% and shifts atoms by up to 0.06 Å, which is averaged out in the structure that is given.", "The electrons with a U may settle in several states, and this is the lowest that a search found in this cell."]}, "run_times": {"this_property": ["r²SCAN+U single point with electric field gradients (16 atoms, 192 k-points, spin-polarised, 800 eV cutoff): 94 s on 16 vCPUs (Intel Xeon).", "r²SCAN+U single point (16 atoms, 192 k-points, spin-polarised): 25 s on 16 vCPUs (AMD EPYC).", "Together these used 32 vCPU-minutes."]}}